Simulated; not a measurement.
{"formula": "MgZr2Co3", "space_group": "P4/mmm", "property": "Bader charges", "method": {"name": "r²SCAN, with Bader's analysis of the density", "program": "our DFT code", "known_error": "In our tests on over 100 crystals, our DFT code's and VASP's mean charges of an element differed by 0.01 e in the median, and by about 0.3 e at most, in perchlorates, where our DFT code's match a calculation with all the electrons."}, "notes": ["Sites are numbered by element in the order of the structure's list, and are given only where an element's atoms differ by 0.05 e or more.", "A Bader charge is not an oxidation state: in a salt it's usually smaller, and in an alloy it also counts how the atoms share the space.", "Our own script averages the atoms' charges, and gives any maximum of the density on a bond between two like atoms of a non-metal or metalloid to those atoms.", "Electrons between the atoms, as in an electride, count as an atom's unless the density has a maximum there.", "The remaining notes are on the crystal's structure and ground state.", "r²SCAN puts the magnetic metals Cr, Fe and Co too low in energy beside many of their compounds, so one that has been made can seem unstable, most of all where that element is among its competing phases.", "r²SCAN can give a metal moments that are too large, or that the real one lacks, and can choose the wrong order."], "values": {"mean_charges_e": {"Mg": 1.54, "Zr": 1.32, "Co": -1.39}, "charges_of_unlike_sites_e": {"Co1": -1.16, "Co2": -1.51}, "mean_basin_volumes_Å3": {"Mg": 5.8, "Zr": 14.3, "Co": 20.3}}, "structure": {"cell": {"a": 3.187, "c": 9.389}, "sites": [["Mg", "1a", 0, 0, 0], ["Zr", "2g", 0, 0, 0.3251], ["Co", "1d", 0.5, 0.5, 0.5], ["Co", "2h", 0.5, 0.5, 0.1711]], "relaxed_in": "r²SCAN", "starting_structure": "a calculated one from the Alexandria database"}, "ground_state": {"method": "r²SCAN", "program": "our DFT code", "energy_above_hull_meV_per_atom": 57, "magnetic_order": "antiferromagnetic"}, "run_times": {"this_property": ["Our DFT code, r²SCAN single point with Bader charges (12 atoms, 484 k-points, spin-polarised): 21 s on 16 vCPUs (AMD EPYC)."]}}